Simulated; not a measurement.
{"formula": "ZnMnGe2O6", "space_group": "P2_1/c", "property": "magnetic ground state among collinear orders", "method": {"name": "r²SCAN+U (U = 1.7 eV on Mn)", "program": "dft", "known_error": "On oxides and halides with a U in our tests, it told rightly whether a magnet has a net moment or is an antiferromagnet in 158 of 184, missed measured ordered moments by 0.3 μB on average, and gave an order to 10 of 11 that really have none. Its competing phases and elements may have used any of our builds. Put on one zero, their energies agreed within 0.13 meV per atom in nine of ten, but about one magnetic run in fifty ended in another state."}, "notes": ["The moments are spins alone, and a site's is that within a sphere whose radius is about 0.4 of its atom's shortest bond.", "In our tests on oxides of divalent Mn or Ni, the gap in r²SCAN with a U was mostly too narrow, by up to 1.8 eV."], "caution": "Some of these results are doubtful; see the notes after them.", "values": {"magnetic_order": "antiferromagnetic", "kind_of_order_is_decided_in_this_method": true, "net_moment_μB_per_formula_unit": 0.0, "site_moments_μB": {"Mn": [4.23, -4.23]}, "list_of_orders": [{"order": "the ground state's order (spins opposed in all of the Mn–Mn pairs at 3.32 Å, all at 5.61 Å and none at 6.76 Å)", "energy_meV_per_magnetic_atom": -2.1}, {"order": "spins opposed in all of the Mn–Mn pairs at 3.32 Å, half at 5.61 Å and none at 6.76 Å", "energy_meV_per_magnetic_atom": -2.1}, {"order": "spins opposed in half of the Mn–Mn pairs at 3.32 Å, all at 5.61 Å and half at 6.76 Å", "energy_meV_per_magnetic_atom": -2.0}, {"order": "spins opposed in none of the Mn–Mn pairs at 3.32 Å, all at 5.61 Å and all at 6.76 Å", "energy_meV_per_magnetic_atom": -2.0}, {"order": "parallel spins", "energy_meV_per_magnetic_atom": 0}]}, "structure": {"cell": {"a": 9.685, "b": 9.398, "c": 5.49, "beta": 102.55}, "sites": [["Zn", "4e", 0.2474, -0.0061, 0.4672], ["Mn", "4e", 0.2464, 0.6502, 0.472], ["Ge", "4e", 0.0594, 0.166, 0.8067], ["Ge", "4e", 0.4498, 0.1612, 0.2588], ["O", "4e", 0.1091, 0.187, 0.1381], ["O", "4e", 0.1261, 0.6625, 0.7622], ["O", "4e", 0.1436, 0.0163, 0.7284], ["O", "4e", 0.3662, 0.6653, 0.1861], ["O", "4e", 0.3724, 0.5057, 0.7268], ["O", "4e", 0.3787, 0.2228, 0.5112]], "relaxed_in": "r²SCAN+U (U = 1.7 eV on Mn)", "starting_structure": "a calculated one from the Materials Project"}, "ground_state": {"method": "r²SCAN+U", "program": "dft", "energy_above_hull_meV_per_atom": 22}, "notes_on_the_results": {"notes": ["By their coarse meshes of k-points, the list's energies can be several meV off.", "Spins are opposed in all of the Mn–Mn pairs at 3.32 Å. The spins form alternating (1 0 −1) layers, 2.6 Å apart.", "This is the lowest state found from 13 collinear starts. The list's distances and energies, per Mn, are from rougher runs with fewer k-points, on the structure relaxed from parallel spins. With the full k-points, and relaxed only where that promised a gain, this state lies 2.1 meV per Mn below parallel spins. Relaxing this order promised next to no gain, so its structure is the one to which the parallel start relaxed. The list leaves out further states, from −1.6 up."]}}